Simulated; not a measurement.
{"formula": "Fe0.75Co0.25Sn2", "space_group": "I4/mcm", "property": "random alloy", "of": {"alloy": "Fe1-xCoxSn2", "x": 0.25}, "method": {"name": "r²SCAN on a special quasirandom cell of 48 atoms, at 0 K and without the entropy of mixing", "program": "Our DFT code, and icet 4.0 for the arrangement", "known_error": "We have no test on such alloys, and in our tests on eight alloys of two metals, the mixing energy missed the measured or fitted one by 17 meV per atom on average, and by 48 in Cu–Au."}, "notes": ["In our tests on metals, r²SCAN made strong magnets' moments 14% too large on average, and gave moments to many that have no magnetic order, which can also shift a mixing energy.", "The cell holds only 4 Co atoms, so it is a rough stand-in for a random alloy.", "The distances are means over each shared site's 10 nearest atoms.", "r²SCAN puts the magnetic metals Cr, Fe and Co too low in energy beside many of their compounds, so one that has been made can seem unstable, most of all where that element is among its competing phases. In our tests, the formation energies of CoSb, Co₂P, Zr₂Co, HfCo₂, FeGe, FeSi and Cr₃Si lay about 0.1 to 0.2 eV per atom above measured ones, but those of Pt's alloys with Cr or Fe (CrPt₃, FePt, FePt₃ and Fe₃Pt) lay about as far below. r²SCAN puts grey tin, the reference for Sn, about 0.1 eV per atom too far below white tin, the metal (against the real difference in Mehl et al., arXiv:2010.07168). So a metal's formation energy can be about 0.1 eV too high for each Sn atom, as our fit to measured intermetallics also finds, with a wide scatter. That changes its energy above the hull only where elemental Sn is a competing phase."], "caution": "Some of these results are doubtful; see the notes after them.", "values": {"mixing_energy_meV_per_atom": 9.2, "interaction_parameter_eV_per_shared_site": 0.147, "formation_energy_eV_per_atom": 0.131, "net_spin_moment_μB_per_atom": null, "mean_sizes_of_spin_moments_in_atomic_spheres_μB": {"Fe": 2.5, "Co": 0.93}, "density_g_per_cm3": 8.55, "volume_Å3_per_atom": 19.04, "volume_above_vegards_law_percent": 0.5, "mean_nearest_neighbour_distances_Å": {"Fe–Fe": 2.64, "Fe–Co": 2.69, "Fe–Sn": 2.8, "Co–Co": 2.77, "Co–Sn": 2.76}}, "structure": {"cell": {"a": 6.543, "c": 5.336}, "sites": [[{"Fe": 0.75, "Co": 0.25}, "4a", 0, 0, 0.25], ["Sn", "8h", 0.1622, 0.6622, 0]], "relaxed_in": "r²SCAN", "starting_structure": "one between the relaxed FeSn2 and CoSn2, both begun in the structure of FeSn2, which is a measured one from the Crystallography Open Database"}, "ground_state": {"method": "r²SCAN", "program": "our DFT code", "energy_above_hull_meV_per_atom": 174}, "repeats": [{"of": "a random alloy's supercell", "report": ["Where the record gives no value, any figure that this repeat has for it isn't a value either.", "VASP and our DFT code each calculated the alloy's cell and its end members' again in r²SCAN, with the atoms held. The cell had fewer k-points than for its values, whose error the two codes share.", "VASP's mixing energy is 0.3 meV per atom lower, and its forces on the cell differ by up to 0.01 eV/Å.", "The cell's net moment is 2.5 μB in VASP, and 2.5 in our DFT code."], "run_times": {"this_calculation": ["Our DFT code, r²SCAN single point, 2 runs (spin-polarised): 6 s (12 atoms, 384 k-points) and 3.8 min (48 atoms, 4×4×4 k-mesh) on 16 vCPUs (AMD EPYC)."]}}], "notes_on_the_results": {"notes": ["Those differ slightly, which adds to the error of any difference between the runs, and can by itself fail a check.", "Among measured and predicted phases the hull is of Sn, Fe5Co2 (R-3m) and Fe4Co (I4/mmm), and lies 165 meV per atom below the end members in this structure, from which the mixing energy is taken.", "The mixing energy takes the end members on the cell's own k-points, and would be 9.4 meV per atom with them on their usual meshes. In our tests on small cells of metals, the k-points left errors of up to 4 meV per atom in the mixing energy.", "The cell's spins were started in the antiferromagnetic order that was found for FeSn2. No other start was tried, so a lower state may exist, and a real alloy's spins may be disordered. The mixing energy is taken from each end member's own lowest state, which for CoSn2 is antiferromagnetic.", "Of its spins, 1 of the 4 on Co ended reversed.", "The cell's net moment of 0.05 μB per atom doesn't count as a value, since it depends on how this one arrangement shares the atoms between the two directions of spin.", "The structure is the supercell's average, in FeSn2's symmetry, and the atoms lie up to 0.10 Å from its sites. A learned potential took the relaxation's first steps, and DFT finished it.", "The formation energy is relative to ferromagnetic bcc Fe, ferromagnetic fcc Co (lower in r²SCAN than its usual form) and grey Sn."]}, "run_times": {"this_property": ["Our DFT code, r²SCAN single point, 13 runs: from 6 s (6 atoms, 360 k-points, light settings) to 49 s (6 atoms, 768 k-points, spin-polarised) on 4 vCPUs, summing to 4.4 min.", "Our DFT code, r²SCAN single point, 2 runs (24 atoms, 128 k-points, spin-polarised, light settings): 12 to 18 s each on 16 vCPUs (AMD EPYC).", "Our DFT code, r²SCAN relaxation, 2 runs (spin-polarised, 5 steps): 45 s (12 atoms, 160 k-points) and 47 s (6 atoms, 7×7×7 k-mesh) on 4 vCPUs.", "Our DFT code, r²SCAN relaxation, 2 runs (spin-polarised, 5 steps): 17 s (12 atoms, 160 k-points) and 29 s (24 atoms, 96 k-points) on 16 vCPUs (Intel Xeon).", "Our DFT code, r²SCAN single point with band energies (12 atoms, 384 k-points, bands at 118 k-points, spin-polarised): 3 s on one H100 GPU.", "Our DFT code, r²SCAN single point with density of states (12 atoms, 108 k-points, 864-point k-mesh for the density of states, spin-polarised): 2.4 min on 4 vCPUs (AMD EPYC 7R43).", "Our DFT code, r²SCAN+SOC single point with density of states (12 atoms, 108 k-points, 864-point k-mesh for the density of states): 15 s on one H100 GPU.", "The learned potential PET-OMat, first guess at the structure, which DFT may not use (6 atoms): 9 s on 4 vCPUs (AMD EPYC).", "Our DFT code, r²SCAN single point, 8 runs: from 7 s (6 atoms, 8×8×8 k-mesh, light settings) to 29 s (12 atoms, 256 k-points, spin-polarised, light settings) on 4 vCPUs (Intel Xeon), summing to 2.1 min.", "Our DFT code, r²SCAN single point, 7 runs (spin-polarised): from 6 s (12 atoms, 384 k-points) to 13 min (48 atoms, 5×5×5 k-mesh) on 16 vCPUs, summing to 15 min.", "Our DFT code, r²SCAN relaxation, 2 runs (6 atoms, 7×7×7 k-mesh): 10 s (4 steps) and 12 s (5 steps) on 4 vCPUs (Intel Xeon).", "Our DFT code, r²SCAN relaxation, 2 runs: 7 s (6 atoms, 768 k-points, 4 steps) and 12 s (12 atoms, 180 k-points, spin-polarised, 5 steps) on 16 vCPUs (Intel Xeon).", "Our DFT code, r²SCAN single point with band energies (12 atoms, 384 k-points, bands at 123 k-points, spin-polarised): 11 s on 16 vCPUs (AMD EPYC).", "The learned potential PET-OMat, relaxations of the shaken end members, with the choice of their supercell (48 atoms): 16 s on 4 vCPUs (AMD EPYC).", "icet and the learned potential PET-OMat, search for a special quasirandom structure, and its relaxation to start DFT from (48 atoms): 22 s on 4 vCPUs (AMD EPYC).", "Our DFT code, r²SCAN relaxation, unconverged (48 atoms, 4×4×4 k-mesh, spin-polarised, 6 steps): 2.4 h on 16 vCPUs (AMD EPYC).", "Our DFT code, r²SCAN relaxation (48 atoms, 4×4×4 k-mesh, spin-polarised, 4 steps): 2.4 h on 16 vCPUs (Intel Xeon).", "Together these used 83 vCPU-hours and 19 s of an H100.", "Of these, the runs added for a random alloy's supercell (methods run: r²SCAN, a learned potential) used 83 vCPU-hours and 3 s of an H100.", "A calculation may also rest on runs that weren't added for it.", "Its runs, timed or not, include those on its pure end members."]}}